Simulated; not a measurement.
{"material": "amorphous SiO₂/largely crystalline HfO₂ with an oxide layer of 75% Cs and 25% Pb", "family": "dipole layers between amorphous silica and largely crystalline hafnia", "design": {"dopant": "Cs", "codopant": "Pb", "share": 25}, "added_cations_1e14_per_cm2": {"Cs": 5.44, "Pb": 1.81}, "method": "Learned potentials made this structure. NEP89 quenched the two films, and PET-MAD relaxed them, and then, with every mass set to 25 u, melted the middle of the stack at 5000 K, held it at 3200 K for 4.5 ps, cooled it to 1400 K in 9 ps and then to 100 K, and relaxed it. r²SCAN at 500 eV (PAW, Γ point, dipole correction) then relaxed it for up to 12 steps, towards 0.12 eV/Å. Atoms tagged 0 stayed where the potentials put them, and those tagged 2 moved as one body. The undoped stacks' and crystalline oxides' values were calculated beforehand in the DFT code, with the same PAW files. A threshold shift is the vacuum step of a blank, which is the same stack with a layer of HfO₂, less this stack's.", "check_against_measurements": "This method missed its check: for six elements, differences between mean shifts were 0.32 V off, where 0.25 was allowed and predicting no change gives 0.44. That supports a large change's direction, and not its size. The other quantities are unchecked. No measured shift was compared for Cs. No measured shift was compared for Pb.", "limits": "There is no silicon channel, gate metal or fixed charge, and the layer was put at the interface by hand. The potentials have no explicit long-range electrostatics. PET-MAD's energies favour large dipoles more than r²SCAN's do, so it probably exaggerates differences between layers. The slab's free faces can set its gap. The melt's height is fixed by an assumed volume for each oxide, which the added thickness mostly repeats.", "note": "This is one small glass. Its step scatters from glass to glass by 0.6 to 1.2 V, depending on the layer, so only the mean of many is a prediction. A state's shares are as the DFT code divides it among the atoms, and another division would give other shares.", "zero_of_the_shifts": "The blank only adds HfO₂ to HfO₂, which should shift nothing, yet its vacuum step lies 0.26 ± 0.05 V from that of the stack with no layer, for an unknown cause. So the zero of these shifts is unsure by about that much, and those from the blank were mostly more negative than the measured ones.", "threshold_shift_of_all_cells_V": {"mean": -2.036, "standard_error": 0.105, "cells": 127, "mean_from_the_stack_with_no_layer": -1.767}, "r2SCAN": {"vacuum_step_hafnia_less_silica_eV": 1.455, "slab_gap_eV": 2.458, "highest_filled_state_shares": {"O": 0.92, "Si": 0.0, "Hf": 0.06, "Cs": 0.03, "Pb": 0.0}, "lowest_empty_state_shares": {"O": 0.69, "Si": 0.29, "Hf": 0.0, "Cs": 0.01, "Pb": 0.0}, "threshold_shift_V": -3.039, "largest_force_left_eV_per_angstrom": 0.081, "dopants": {"Cs": {"effective_coordination_number": 4.5, "oxygen_bond_angstrom": 2.978, "share_of_its_oxygens_on_Si": 0.57, "share_of_its_oxygens_on_Hf": 0.52}, "Pb": {"effective_coordination_number": 3.01, "oxygen_bond_angstrom": 2.239, "share_of_its_oxygens_on_Si": 0.2, "share_of_its_oxygens_on_Hf": 0.8}}, "Si_O_Si_bridges": 45, "oxygens_on_one_Si": 6, "O_O_bonds": 0}, "structure_from_the_learned_potentials": {"cell_angstrom": [10.5, 10.5, 30.0], "elements": "O O Si O O O O Si O O O Si O O O Si O Si Si O O O O O O O Si O Si Si O O O Si O O Si O Si O Si O O O O Si O O Si O Si O O O O Si O O Si O O Si Si O O Si Si O Si Si O O O Hf O Hf O Hf Hf Hf Hf Hf O O O O O Hf O O O O O O O Hf O Hf O Hf O Hf O O Hf O Hf O Hf O O O Hf O O O O Hf O O O O O Hf O Hf Hf O O O Hf O Hf O O O O Hf O Hf O O O O Cs O Cs Cs Cs O O Pb O Pb Cs Cs O", "tags": "0111011001111001111101001101100101010000011001100000110001111011000011011112221212222212111212112221222111221211112221221212112112111111222221211111111111111", "positions_angstrom": [[8.967, 6.445, 8.153], [9.911, 0.181, 12.718], [1.361, 3.578, 12.017], [5.03, 6.866, 9.668], [9.405, 0.626, 8.039], [8.26, 5.799, 12.421], [9.104, 4.797, 10.2], [9.169, 3.607, 6.284], [5.308, 5.463, 5.325], [7.944, 3.132, 12.008], [8.41, 8.526, 12.545], [7.726, 7.224, 11.852], [3.763, 8.186, 11.631], [7.286, 8.563, 7.916], [1.901, 3.538, 7.566], [0.715, 0.55, 11.838], [8.43, 10.386, 10.545], [2.027, 4.334, 8.982], [9.633, 10.348, 9.423], [2.745, 9.498, 9.642], [4.008, 9.13, 7.405], [3.633, 4.734, 9.162], [6.119, 5.39, 7.758], [0.86, 5.498, 8.826], [5.743, 9.412, 10.387], [5.958, 2.522, 13.645], [3.455, 10.267, 8.401], [7.415, 0.517, 12.892], [3.006, 9.569, 11.234], [6.698, 5.622, 6.206], [3.082, 10.198, 5.244], [0.382, 0.493, 10.243], [2.336, 0.606, 7.577], [8.507, 10.111, 12.15], [7.866, 4.524, 5.859], [1.314, 1.94, 12.32], [9.377, 0.523, 6.412], [7.292, 7.122, 5.85], [1.704, 3.716, 5.963], [3.676, 7.601, 5.11], [1.979, 0.696, 5.982], [1.702, 9.774, 12.137], [6.113, 7.326, 12.062], [3.804, 6.419, 7.29], [4.608, 0.813, 8.924], [5.492, 7.476, 17.383], [6.128, 1.663, 10.966], [8.884, 2.026, 5.96], [8.414, 7.812, 8.827], [9.402, 3.874, 7.869], [4.685, 5.792, 8.481], [0.396, 0.261, 5.834], [1.647, 3.582, 10.368], [2.327, 4.393, 12.919], [2.661, 4.949, 5.4], [9.754, 5.168, 8.774], [0.123, 4.007, 5.602], [10.313, 4.068, 12.377], [6.805, 1.998, 12.455], [5.396, 6.292, 16.315], [7.843, 7.371, 10.261], [7.172, 8.71, 6.282], [8.89, 4.414, 11.736], [3.957, 0.36, 11.488], [8.358, 9.813, 5.913], [4.127, 9.036, 5.789], [3.829, 6.07, 5.707], [2.122, 2.226, 5.406], [5.194, 7.943, 10.859], [5.198, 0.482, 10.424], [5.762, 9.239, 5.616], [9.72, 8.769, 9.051], [7.294, 3.173, 17.331], [7.166, 3.26, 19.309], [5.608, 9.64, 19.351], [3.835, 9.399, 23.355], [0.333, 5.518, 24.835], [2.082, 1.563, 24.459], [3.754, 8.448, 19.499], [7.33, 4.155, 23.365], [5.557, 5.79, 20.773], [2.083, 6.815, 24.463], [9.073, 5.566, 22.884], [7.335, 7.963, 24.89], [9.071, 0.315, 22.872], [0.333, 7.961, 24.886], [0.438, 8.337, 17.224], [0.332, 4.152, 23.361], [7.345, 9.631, 21.235], [3.752, 3.281, 17.366], [7.554, 1.61, 20.483], [5.586, 8.285, 23.075], [0.407, 4.402, 21.2], [2.082, 5.564, 22.88], [0.06, 1.643, 20.493], [0.344, 8.309, 19.1], [7.33, 2.71, 24.888], [7.332, 9.401, 23.356], [9.079, 3.039, 23.072], [9.076, 5.757, 20.705], [9.082, 8.285, 23.072], [0.332, 9.4, 23.357], [7.327, 0.268, 24.83], [0.476, 3.255, 17.369], [7.4, 8.376, 19.436], [0.361, 9.69, 21.238], [9.078, 1.565, 24.458], [5.581, 3.039, 23.074], [2.063, 0.547, 20.746], [5.584, 5.567, 22.882], [2.093, 9.731, 19.235], [4.186, 8.458, 17.351], [0.46, 3.278, 19.39], [3.858, 1.66, 21.032], [3.834, 0.265, 24.829], [2.084, 3.036, 23.069], [0.333, 2.708, 24.881], [9.103, 0.31, 20.805], [5.58, 0.316, 22.87], [3.833, 7.96, 24.886], [7.258, 4.407, 21.204], [2.083, 8.286, 23.071], [3.829, 4.415, 21.205], [5.584, 6.814, 24.468], [3.784, 9.679, 21.202], [3.854, 3.112, 19.526], [5.58, 1.561, 24.459], [7.293, 6.924, 20.888], [5.488, 1.921, 19.158], [0.324, 0.268, 24.828], [5.61, 0.564, 20.722], [9.039, 9.655, 19.173], [2.072, 5.906, 20.772], [3.871, 6.984, 20.994], [2.154, 7.199, 19.158], [9.072, 4.193, 19.334], [7.329, 5.518, 24.846], [9.081, 6.816, 24.468], [3.829, 2.708, 24.888], [3.833, 4.152, 23.362], [2.08, 0.313, 22.876], [0.293, 6.895, 20.851], [3.832, 5.518, 24.837], [2.145, 1.988, 19.27], [1.93, 0.497, 16.794], [6.934, 8.252, 17.373], [6.009, 0.434, 16.597], [4.82, 4.58, 12.022], [8.98, 6.646, 16.156], [5.53, 4.475, 19.235], [2.12, 4.558, 19.211], [2.096, 4.653, 16.925], [9.028, 7.072, 19.073], [5.557, 3.999, 16.136], [9.233, 2.632, 15.196], [2.91, 7.517, 14.772], [5.486, 7.073, 19.019]]}, "structure_after_r2SCAN": {"cell_angstrom": [10.5, 10.5, 30.0], "elements": "O O Si O O O O Si O O O Si O O O Si O Si Si O O O O O O O Si O Si Si O O O Si O O Si O Si O Si O O O O Si O O Si O Si O O O O Si O O Si O O Si Si O O Si Si O Si Si O O O Hf O Hf O Hf Hf Hf Hf Hf O O O O O Hf O O O O O O O Hf O Hf O Hf O Hf O O Hf O Hf O Hf O O O Hf O O O O Hf O O O O O Hf O Hf Hf O O O Hf O Hf O O O O Hf O Hf O O O O Cs O Cs Cs Cs O O Pb O Pb Cs Cs O", "tags": "0111011001111001111101001101100101010000011001100000110001111011000011011112221212222212111212112221222111221211112221221212112112111111222221211111111111111", "positions_angstrom": [[8.967, 6.445, 8.153], [9.926, 0.181, 12.702], [1.341, 3.536, 12.009], [5.046, 6.866, 9.648], [9.405, 0.626, 8.039], [8.307, 5.832, 12.398], [9.09, 4.798, 10.184], [9.169, 3.607, 6.284], [5.308, 5.463, 5.325], [7.857, 3.195, 11.992], [8.409, 8.56, 12.533], [7.741, 7.25, 11.856], [3.766, 8.165, 11.592], [7.286, 8.563, 7.916], [1.901, 3.538, 7.566], [0.728, 0.528, 11.823], [8.436, 10.392, 10.536], [2.025, 4.329, 8.992], [9.635, 10.344, 9.426], [2.743, 9.504, 9.632], [4.008, 9.13, 7.405], [3.628, 4.736, 9.148], [6.119, 5.39, 7.758], [0.86, 5.498, 8.826], [5.752, 9.4, 10.353], [5.776, 2.482, 13.505], [3.455, 10.267, 8.401], [7.419, 0.573, 12.864], [3.021, 9.554, 11.228], [6.698, 5.622, 6.206], [3.082, 10.198, 5.244], [0.393, 0.481, 10.225], [2.336, 0.606, 7.577], [8.505, 10.144, 12.152], [7.866, 4.524, 5.859], [1.353, 1.904, 12.297], [9.377, 0.523, 6.412], [7.292, 7.122, 5.85], [1.704, 3.716, 5.963], [3.676, 7.601, 5.11], [1.979, 0.696, 5.982], [1.713, 9.757, 12.119], [6.132, 7.342, 12.044], [3.804, 6.419, 7.29], [4.608, 0.813, 8.924], [5.647, 7.906, 16.932], [6.17, 1.644, 10.882], [8.884, 2.026, 5.96], [8.414, 7.812, 8.827], [9.402, 3.874, 7.869], [4.685, 5.792, 8.481], [0.396, 0.261, 5.834], [1.637, 3.56, 10.353], [2.275, 4.356, 12.927], [2.661, 4.949, 5.4], [9.754, 5.168, 8.774], [0.123, 4.007, 5.602], [10.279, 3.979, 12.321], [6.75, 2.019, 12.398], [5.524, 6.696, 15.9], [7.859, 7.385, 10.258], [7.172, 8.71, 6.282], [8.869, 4.418, 11.726], [3.979, 0.341, 11.476], [8.358, 9.813, 5.913], [4.127, 9.036, 5.789], [3.829, 6.07, 5.707], [2.122, 2.226, 5.406], [5.206, 7.94, 10.85], [5.212, 0.469, 10.411], [5.762, 9.239, 5.616], [9.722, 8.77, 9.023], [7.468, 3.642, 16.914], [7.319, 3.707, 18.908], [5.761, 10.084, 18.897], [3.988, 9.843, 22.894], [0.486, 5.962, 24.374], [2.235, 2.007, 23.997], [3.903, 8.894, 19.047], [7.484, 4.599, 22.904], [5.703, 6.24, 20.318], [2.236, 7.259, 24.002], [9.226, 6.01, 22.422], [7.488, 8.407, 24.429], [9.224, 0.759, 22.411], [0.486, 8.405, 24.425], [0.542, 8.735, 16.767], [0.486, 4.596, 22.899], [7.504, 10.069, 20.764], [3.919, 3.67, 16.924], [7.719, 2.052, 20.04], [5.739, 8.729, 22.613], [0.565, 4.852, 20.735], [2.235, 6.008, 22.419], [0.205, 2.084, 20.024], [0.493, 8.763, 18.662], [7.483, 3.154, 24.427], [7.485, 9.845, 22.894], [9.232, 3.483, 22.61], [9.229, 6.206, 20.261], [9.235, 8.729, 22.61], [0.485, 9.844, 22.896], [7.48, 0.712, 24.368], [0.627, 3.682, 16.922], [7.556, 8.824, 18.984], [0.519, 10.124, 20.748], [9.232, 2.009, 23.996], [5.734, 3.483, 22.613], [2.209, 0.978, 20.282], [5.737, 6.011, 22.42], [2.251, 10.194, 18.732], [4.354, 8.91, 16.896], [0.618, 3.726, 18.962], [4.008, 2.101, 20.582], [3.987, 0.709, 24.367], [2.237, 3.48, 22.608], [0.486, 3.152, 24.42], [9.258, 0.748, 20.353], [5.733, 0.76, 22.409], [3.986, 8.404, 24.424], [7.414, 4.854, 20.736], [2.236, 8.73, 22.61], [3.979, 4.867, 20.745], [5.737, 7.258, 24.007], [3.924, 10.126, 20.726], [4.013, 3.549, 19.105], [5.734, 2.005, 23.997], [7.434, 7.371, 20.428], [5.656, 2.37, 18.728], [0.478, 0.712, 24.367], [5.765, 0.999, 20.276], [9.186, 10.116, 18.694], [2.232, 6.354, 20.316], [4.023, 7.438, 20.535], [2.305, 7.645, 18.688], [9.233, 4.651, 18.875], [7.483, 5.962, 24.384], [9.235, 7.26, 24.006], [3.983, 3.152, 24.426], [3.986, 4.596, 22.901], [2.233, 0.757, 22.414], [0.453, 7.344, 20.381], [3.986, 5.962, 24.376], [2.298, 2.44, 18.824], [2.219, 1.106, 16.3], [7.095, 8.664, 16.904], [6.079, 0.828, 16.21], [4.755, 4.714, 12.173], [9.063, 6.643, 15.993], [5.684, 4.92, 18.772], [2.282, 5.0, 18.748], [2.274, 5.048, 16.468], [9.182, 7.527, 18.645], [5.716, 4.422, 15.774], [9.34, 2.494, 15.166], [2.512, 8.168, 14.86], [5.628, 7.519, 18.563]]}, "run_times": ["melt and quench of 2 cells with the learned potential PET-MAD, 64 runs (157 atoms): 2,016 to 4,639 s each on 4 vCPUs (AMD EPYC, Intel Xeon).", "r²SCAN relaxation, 127 runs (157 atoms): 111 to 1,214 s each on 16 vCPUs (AMD EPYC, Intel Xeon).", "HSE06 single point, 4 runs (157 atoms): 427 to 659 s each on 16 vCPUs (AMD EPYC)."]}